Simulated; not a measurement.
{"material": "amorphous Al₀.₉Mg₀.₁O₀.₈₈N₀.₃₈ on GaN", "family": "amorphous insulators on GaN and silicon carbide", "design": {"channel": "GaN", "host": "Al", "guest": "Mg", "share": 0.1, "nitrogen": 0.3}, "what": "one cell of amorphous Al₀.₉Mg₀.₁O₀.₈₈N₀.₃₈", "formula": "Al52Mg6N22O51", "method": "Quenched from the melt with the learned potential PET-MAD, which also gave the vibrations, and relaxed with its cell in r²SCAN (our DFT code). The gap with vibrations is from one snapshot, so its difference from the gap at rest is noisy. A gap is at Γ. It passes over one filled level for every 20 anions, and up to as many empty ones that are spread over fewer than ten atoms. The optical permittivity is from r²SCAN in VASP.", "check_against_measurements": {"summary": "Barriers for holes were compared with 18 photoemission values from three groups, mostly of simple oxides on GaN. A change of insulator within one group's values was 0.63 eV off, against 1.03 eV for predicting no change, but among the metal oxides alone it was hardly better than predicting no change. Barriers for electrons failed the same check (1.6 eV off, no better than no change), and oxynitrides, the interface's own dipole and the other properties are unchecked.", "properties": {"barrier for holes": {"bar": "missed, with an error in a change of 0.63 eV, where 0.5 was allowed and predicting no change gives 1.03", "least_change_taken_as_resolved": "0.65 eV"}}, "failed": {"barrier for electrons": "an error in a change of 1.63 eV, against a bar of 0.50 and 1.60 for predicting no change"}}, "known_limit": "Against 12 measured cases on GaN and SiC, ten of this method's conduction edges were within about 0.8 eV, as often high as low. MgO's was about 3 eV too low, and that of an oxide of Al and Ti 1.5 eV too high. So a change in the barrier for electrons between insulators was no better than predicting none.", "caveats": ["By our own rule, a cell is partly crystallised if its cations' strongest Bragg peak is over half a perfect crystal's. Glassy ones have 0.15 to 0.4 of it, and some lie between.", "The hybrid's gaps of these glasses can miss those of real films by about 2 eV either way. Silica's is 9.9 eV against a measured 8.9 (Afanas'ev and Stesmans, 2000), and MgO's barriers on GaN are 2.3 eV for holes and 0.1 for electrons, against a measured 1.2 and 2.8 (Supardan and colleagues, 2019)."], "quench_ps": 14.1, "partly_crystallised": false, "gap_ev": {"r2scan": 3.629, "hse06": 4.47, "dielectric_dependent_pbe0": 5.755, "dielectric_dependent_pbe0_with_vibrations": 5.514}, "cations": {"Al": {"anions_around": 4.212, "median_bond_angstrom": 1.831}, "Mg": {"anions_around": 4.667, "median_bond_angstrom": 2.08}}, "largest_force_left_ev_angstrom": 0.028, "structure_from_learned_potential": {"lattice_angstrom": [[11.419, 0.0, 0.0], [0.0, 11.419, 0.0], [0.0, 0.0, 11.419]], "sites_fractional": [["O", 0.0192, 0.9825, 0.6432], ["N", 0.2611, 0.1464, 0.396], ["O", 0.6395, 0.8139, 0.7878], ["Al", 0.4306, 0.3808, 0.8], ["Al", 0.5784, 0.5154, 0.6082], ["Al", 0.6156, 0.079, 0.2759], ["O", 0.1816, 0.813, 0.016], ["N", 0.6607, 0.368, 0.5671], ["Al", 0.3722, 0.8728, 0.7768], ["O", 0.6514, 0.2293, 0.2648], ["Al", 0.6873, 0.3147, 0.1447], ["Mg", 0.9693, 0.1153, 0.5399], ["O", 0.9947, 0.5595, 0.9964], ["Al", 0.6605, 0.498, 0.8797], ["Mg", 0.6068, 0.2571, 0.4323], ["O", 0.4805, 0.5233, 0.473], ["Al", 0.3447, 0.7693, 0.5305], ["Al", 0.7526, 0.6933, 0.0087], ["O", 0.7466, 0.8262, 0.0827], ["Al", 0.8869, 0.0066, 0.2977], ["Al", 0.4765, 0.0399, 0.9522], ["Al", 0.174, 0.3207, 0.1358], ["O", 0.4337, 0.4739, 0.6803], ["Al", 0.7496, 0.9773, 0.0614], ["N", 0.55, 0.4042, 0.1259], ["O", 0.4244, 0.159, 0.5635], ["Al", 0.1034, 0.6443, 0.5469], ["O", 0.6557, 0.1592, 0.7659], ["O", 0.4457, 0.2926, 0.371], ["O", 0.4409, 0.8026, 0.6505], ["O", 0.8008, 0.1376, 0.5725], ["O", 0.8888, 0.0502, 0.028], ["O", 0.0502, 0.7896, 0.511], ["O", 0.8409, 0.9425, 0.4364], ["N", 0.1033, 0.3158, 0.2853], ["Mg", 0.9109, 0.5611, 0.7792], ["O", 0.2275, 0.5871, 0.8726], ["Al", 0.9303, 0.0312, 0.8716], ["Al", 0.8864, 0.2207, 0.0215], ["Al", 0.3187, 0.0471, 0.5061], ["O", 0.5843, 0.3652, 0.8416], ["O", 0.9763, 0.8572, 0.8307], ["Al", 0.8166, 0.8194, 0.7942], ["Al", 0.5946, 0.8047, 0.633], ["N", 0.3828, 0.6344, 0.1009], ["O", 0.7921, 0.605, 0.1261], ["O", 0.4854, 0.1956, 0.9642], ["N", 0.8441, 0.69, 0.3912], ["O", 0.6469, 0.9491, 0.6244], ["Al", 0.1731, 0.4357, 0.3881], ["N", 0.3192, 0.2518, 0.144], ["Al", 0.1261, 0.0639, 0.7196], ["O", 0.8591, 0.332, 0.6732], ["N", 0.0807, 0.2058, 0.66], ["Al", 0.34, 0.2643, 0.4814], ["Al", 0.7902, 0.6808, 0.5446], ["O", 0.7947, 0.9722, 0.8175], ["O", 0.1462, 0.6799, 0.216], ["Al", 0.1257, 0.1493, 0.3033], ["O", 0.625, 0.0812, 0.4269], ["O", 0.0567, 0.2366, 0.0512], ["Al", 0.0111, 0.8285, 0.6656], ["O", 0.421, 0.7724, 0.8924], ["N", 0.1659, 0.0438, 0.1745], ["Al", 0.182, 0.33, 0.6779], ["N", 0.2519, 0.3834, 0.5344], ["O", 0.0528, 0.6677, 0.7005], ["O", 0.2657, 0.0433, 0.6538], ["Al", 0.206, 0.6775, 0.7483], ["Al", 0.625, 0.2272, 0.9007], ["O", 0.6273, 0.0077, 0.9647], ["N", 0.1016, 0.0383, 0.8849], ["Al", 0.639, 0.9951, 0.7839], ["Al", 0.3462, 0.5133, 0.5568], ["O", 0.8051, 0.4595, 0.9123], ["Mg", 0.7254, 0.7255, 0.2473], ["N", 0.6103, 0.6196, 0.9794], ["Al", 0.083, 0.5707, 0.1332], ["Al", 0.3218, 0.9917, 0.1635], ["O", 0.7507, 0.021, 0.2148], ["Al", 0.7295, 0.2452, 0.6579], ["Al", 0.9464, 0.3602, 0.2673], ["Al", 0.4393, 0.8758, 0.3199], ["N", 0.4573, 0.0415, 0.2487], ["O", 0.8666, 0.412, 0.398], ["O", 0.8509, 0.7899, 0.6444], ["N", 0.4623, 0.012, 0.7937], ["Al", 0.9789, 0.2854, 0.7578], ["O", 0.3573, 0.9099, 0.4606], ["O", 0.9757, 0.8822, 0.2687], ["O", 0.7204, 0.2231, 0.0161], ["Al", 0.554, 0.6995, 0.8553], ["Al", 0.5445, 0.6686, 0.4001], ["O", 0.3297, 0.2687, 0.7534], ["Al", 0.3076, 0.5374, 0.0015], ["Al", 0.3776, 0.1838, 0.2757], ["O", 0.3669, 0.9608, 0.0183], ["N", 0.6291, 0.6767, 0.5434], ["Mg", 0.1291, 0.8511, 0.1856], ["Al", 0.1104, 0.4842, 0.9168], ["N", 0.3254, 0.8359, 0.209], ["Al", 0.3411, 0.7922, 0.0428], ["N", 0.1807, 0.4621, 0.063], ["O", 0.8423, 0.5538, 0.6133], ["N", 0.076, 0.4113, 0.7831], ["O", 0.9814, 0.1149, 0.3574], ["O", 0.2929, 0.5116, 0.314], ["O", 0.9729, 0.5132, 0.2238], ["N", 0.067, 0.5366, 0.446], ["O", 0.3908, 0.7126, 0.3908], ["Al", 0.1163, 0.097, 0.0332], ["Al", 0.3862, 0.1275, 0.7114], ["Al", 0.9391, 0.8171, 0.4049], ["O", 0.577, 0.5968, 0.2653], ["Al", 0.4335, 0.3161, 0.0552], ["N", 0.2165, 0.8351, 0.7647], ["N", 0.8532, 0.3402, 0.1364], ["Mg", 0.4606, 0.451, 0.3034], ["O", 0.5831, 0.8157, 0.3353], ["O", 0.9103, 0.1949, 0.8637], ["N", 0.2611, 0.647, 0.5938], ["O", 0.6078, 0.5811, 0.7576], ["O", 0.8223, 0.6897, 0.8724], ["Al", 0.301, 0.6646, 0.2495], ["Al", 0.1253, 0.8748, 0.888], ["O", 0.3849, 0.4181, 0.9411], ["Al", 0.7276, 0.0163, 0.5149], ["Al", 0.9343, 0.5601, 0.3685], ["Al", 0.5376, 0.5688, 0.1136], ["Al", 0.8167, 0.4181, 0.548], ["Al", 0.8658, 0.4876, 0.0596]]}, "structure_after_r2scan": {"lattice_angstrom": [[11.375, 0.063, 0.03], [0.063, 11.594, -0.08], [0.03, -0.08, 11.258]], "sites_fractional": [["O", 0.0186, 0.9838, 0.6457], ["N", 0.261, 0.1479, 0.3963], ["O", 0.6401, 0.8117, 0.7881], ["Al", 0.4315, 0.3802, 0.7973], ["Al", 0.5778, 0.5153, 0.6073], ["Al", 0.6145, 0.0774, 0.2739], ["O", 0.1816, 0.813, 0.0145], ["N", 0.6594, 0.3677, 0.567], ["Al", 0.3733, 0.8742, 0.7785], ["O", 0.6466, 0.2256, 0.2595], ["Al", 0.6861, 0.3143, 0.1438], ["Mg", 0.9695, 0.1151, 0.5408], ["O", 0.995, 0.5597, 0.9963], ["Al", 0.6605, 0.4966, 0.8801], ["Mg", 0.6061, 0.2557, 0.4312], ["O", 0.4814, 0.5251, 0.4719], ["Al", 0.3404, 0.7715, 0.5321], ["Al", 0.7546, 0.6925, 0.009], ["O", 0.7488, 0.8266, 0.0802], ["Al", 0.8884, 0.0051, 0.2973], ["Al", 0.4759, 0.042, 0.9559], ["Al", 0.1733, 0.3216, 0.1349], ["O", 0.4319, 0.4736, 0.6795], ["Al", 0.7518, 0.9753, 0.0592], ["N", 0.5495, 0.4055, 0.126], ["O", 0.4255, 0.1574, 0.5628], ["Al", 0.1038, 0.6452, 0.5466], ["O", 0.6534, 0.1584, 0.7633], ["O", 0.4441, 0.2925, 0.3706], ["O", 0.4409, 0.8048, 0.6488], ["O", 0.8005, 0.1368, 0.5731], ["O", 0.889, 0.0516, 0.0275], ["O", 0.0539, 0.7902, 0.5097], ["O", 0.8417, 0.9425, 0.4367], ["N", 0.1026, 0.3157, 0.287], ["Mg", 0.9135, 0.5624, 0.7811], ["O", 0.2272, 0.5865, 0.8725], ["Al", 0.9312, 0.0304, 0.8685], ["Al", 0.8853, 0.2201, 0.0204], ["Al", 0.3198, 0.0482, 0.5045], ["O", 0.5855, 0.365, 0.84], ["O", 0.9766, 0.8607, 0.8327], ["Al", 0.8164, 0.8197, 0.7955], ["Al", 0.5947, 0.8055, 0.6318], ["N", 0.3825, 0.634, 0.1017], ["O", 0.794, 0.6076, 0.1281], ["O", 0.485, 0.1964, 0.9638], ["N", 0.846, 0.6909, 0.3918], ["O", 0.6467, 0.9473, 0.6237], ["Al", 0.1723, 0.4352, 0.389], ["N", 0.3188, 0.2534, 0.1434], ["Al", 0.1268, 0.0667, 0.719], ["O", 0.8576, 0.3312, 0.6734], ["N", 0.0823, 0.2061, 0.6585], ["Al", 0.34, 0.263, 0.4831], ["Al", 0.791, 0.68, 0.5467], ["O", 0.7934, 0.9713, 0.8183], ["O", 0.1453, 0.6803, 0.2168], ["Al", 0.1254, 0.1508, 0.3037], ["O", 0.6262, 0.0824, 0.4266], ["O", 0.0574, 0.2361, 0.0512], ["Al", 0.0132, 0.8308, 0.6664], ["O", 0.4214, 0.7712, 0.892], ["N", 0.1656, 0.0436, 0.1756], ["Al", 0.1813, 0.3296, 0.6774], ["N", 0.2515, 0.3836, 0.5344], ["O", 0.0534, 0.6708, 0.702], ["O", 0.2676, 0.0438, 0.6548], ["Al", 0.2073, 0.6787, 0.7495], ["Al", 0.6234, 0.2284, 0.8988], ["O", 0.6269, 0.009, 0.9678], ["N", 0.1039, 0.0385, 0.8843], ["Al", 0.638, 0.9962, 0.7844], ["Al", 0.3452, 0.5129, 0.5543], ["O", 0.8056, 0.4611, 0.9141], ["Mg", 0.7253, 0.7254, 0.2499], ["N", 0.6117, 0.6201, 0.9806], ["Al", 0.0825, 0.5712, 0.1343], ["Al", 0.3205, 0.988, 0.1641], ["O", 0.7518, 0.0188, 0.2149], ["Al", 0.7282, 0.246, 0.6572], ["Al", 0.9458, 0.3606, 0.268], ["Al", 0.4381, 0.8742, 0.3202], ["N", 0.456, 0.0397, 0.2483], ["O", 0.864, 0.4152, 0.398], ["O", 0.8533, 0.7903, 0.6437], ["N", 0.4631, 0.0114, 0.7948], ["Al", 0.9782, 0.2854, 0.7576], ["O", 0.353, 0.9097, 0.46], ["O", 0.9768, 0.8812, 0.2682], ["O", 0.7207, 0.225, 0.0128], ["Al", 0.5557, 0.6981, 0.8548], ["Al", 0.5433, 0.6683, 0.4012], ["O", 0.3315, 0.2684, 0.7531], ["Al", 0.308, 0.5369, 0.0017], ["Al", 0.3773, 0.183, 0.2738], ["O", 0.3662, 0.96, 0.0166], ["N", 0.6296, 0.6757, 0.5439], ["Mg", 0.1294, 0.8502, 0.1852], ["Al", 0.1113, 0.4846, 0.916], ["N", 0.3247, 0.8352, 0.2083], ["Al", 0.3412, 0.79, 0.042], ["N", 0.1813, 0.4619, 0.0638], ["O", 0.8405, 0.5532, 0.6148], ["N", 0.0746, 0.4103, 0.7826], ["O", 0.9806, 0.1143, 0.3565], ["O", 0.2923, 0.5124, 0.3169], ["O", 0.9725, 0.5108, 0.2226], ["N", 0.0653, 0.5357, 0.4485], ["O", 0.3889, 0.7133, 0.3904], ["Al", 0.1178, 0.098, 0.0338], ["Al", 0.3883, 0.1267, 0.7127], ["Al", 0.939, 0.817, 0.4053], ["O", 0.5791, 0.5971, 0.2655], ["Al", 0.4326, 0.3177, 0.0549], ["N", 0.2177, 0.8349, 0.7615], ["N", 0.8521, 0.3405, 0.1366], ["Mg", 0.4608, 0.4497, 0.3045], ["O", 0.5815, 0.8139, 0.337], ["O", 0.9106, 0.1926, 0.8611], ["N", 0.2619, 0.6467, 0.5929], ["O", 0.6071, 0.5782, 0.7577], ["O", 0.8253, 0.6912, 0.8713], ["Al", 0.3006, 0.664, 0.2514], ["Al", 0.1267, 0.8774, 0.8876], ["O", 0.3854, 0.4182, 0.9405], ["Al", 0.7274, 0.0167, 0.5156], ["Al", 0.9332, 0.5598, 0.3698], ["Al", 0.5378, 0.5683, 0.1142], ["Al", 0.8147, 0.4184, 0.5499], ["Al", 0.8667, 0.4878, 0.0631]]}, "run_times": ["r²SCAN and HSE06 on the channel's crystal in our DFT code (4 atoms): 11 s on 16 vCPUs (Intel Xeon).", "melt, quench and vibrations of the glass with PET-MAD, 6 runs (131 atoms): 2,316 to 3,597 s each on 4 vCPUs (AMD EPYC).", "r²SCAN relaxation of the glass in our DFT code, 6 runs (131 atoms): 83 to 249 s each on 16 vCPUs (AMD EPYC, Intel Xeon).", "levels of the glass in our DFT code, once with HSE06 and twice with dielectric-dependent PBE0, 6 runs (131 atoms): 194 to 344 s each on 16 vCPUs (AMD EPYC, Intel Xeon).", "melt and quench of the insulator on the channel with PET-MAD, 10 runs (314 atoms): 769 to 3,253 s each on 16 vCPUs (AMD EPYC, Intel Xeon).", "r²SCAN relaxation of the stack in our DFT code, 10 runs (404 atoms): 302 to 786 s each on 16 vCPUs (AMD EPYC, Intel Xeon)."]}